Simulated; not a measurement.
{"formula": "Li4CrO5", "space_group": "C2/c", "property": "spin–orbit splittings at the band edges", "method": {"name": "r²SCAN with spin–orbit coupling", "program": "dft", "known_error": "In our tests on 11 semiconductors with no atom heavier than tellurium, r²SCAN's split-off energies were typically 5% under the measured ones (in Carrier and Wei, arXiv:cond-mat/0403409), while its gaps are usually too narrow, and its spin splittings have had only one test against measurement (Sakano et al., arXiv:1205.3005)."}, "notes": ["The bands, and so the gap, were made self-consistent with spin–orbit coupling, with no atom moved.", "The crystal has an inversion, which with time reversal keeps every level twofold, so no band's spins are split.", "Coordinates of k are in the reciprocal axes of the conventional cell.", "The remaining notes are on the crystal's structure and ground state.", "The gap in r²SCAN is typically 20 to 30% too narrow, by our tests."], "caution": "The crystal's structure or ground state is in some doubt; see the notes after the results.", "structure": {"cell": {"a": 8.582, "b": 5.732, "c": 7.72, "beta": 98.07}, "sites": [["Li", "8f", 0.1082, 0.1711, 0.4452], ["Li", "8f", 0.1988, 0.3364, 0.1485], ["Cr", "4e", 0, 0.6704, 0.25], ["O", "4e", 0, 0.371, 0.25], ["O", "8f", 0.0884, 0.18, 0.9285], ["O", "8f", 0.1837, 0.3306, 0.6593]], "relaxed_in": "r²SCAN", "starting_structure": "a calculated one from the Materials Project"}, "values": {"r²SCAN_gap_without_the_coupling_eV": 1.46, "r²SCAN_gap_with_the_coupling_eV": 1.46, "valence_top_at": "near k = (0.32, 0.01, 0.02)", "conduction_bottom_at": "zone-boundary point k = (0.5, 0.5, 0)", "valence_spin_splitting_meV": 0, "valence_spin_splitting_coefficient_α_eV_Å": 0, "conduction_spin_splitting_meV": 0, "conduction_spin_splitting_coefficient_α_eV_Å": 0}, "ground_state": {"method": "r²SCAN", "program": "dft", "energy_above_hull_meV_per_atom": 22, "magnetic_order": "none"}, "notes_on_the_results": {"notes": ["Without the coupling, neither edge is a threefold level that lies clear of the other bands, so no split-off energy is given.", "The remaining notes are on the crystal's structure and ground state.", "Learned potentials relaxed some other structures of this formula and put them higher, and DFT didn't calculate them, so one may still be lower."]}, "run_times": {"this_property": ["r²SCAN+SOC single point with band energies (20 atoms, 48 k-points, with a search for the band edges over many further k-points): 13 s on 16 vCPUs (Intel Xeon)."]}}